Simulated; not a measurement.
{"series": "recombinative desorption, as the cover of the other sites changes (reaction: Cl* + H* → HCl(g); crystal: Si; face: (001)-2×1; a guest atom: with one C atom in the nearest like top site that isn't bonded to the site; at the two atoms of one dimer (Si–Cl and Si–H))", "what_changes": "the cover of the other sites", "about": "These values are gathered from the members' own records, and the series may have further members that aren't given here. A pair of members is compared in the methods that have both. The methods disagree on it if two put it in opposite orders, each by more than any stated margin, and it's otherwise too close to tell if one is within that margin. Signs are counted likewise. A percentage is null where the mean size is within the margin. Agreement between methods doesn't show that they're right.", "quantities": [{"quantity": "the largest rise on the whole way from the reactants to the products, any desorption included, in eV", "methods_and_checks": [{"for": ["H"], "about": "Plane-wave PAW DFT on slabs in the DFT code, with no zero-point terms. A learned potential proposed the structures, r²SCAN+rVV10 converged them, and any other method is a single point on those. This sort of step missed our check against measurements. Against 6 measured barriers to the desorption of H₂ from Si, Ge and diamond, and of HCl and HBr from Ge, with zero-point terms added and the lowest of our mechanisms for each, r²SCAN+rVV10 was off by 0.33 eV on average (15% of their mean size), and too high in 4. On the same structures the error was 0.34 eV (15%) in HSE06-D3(BJ), 0.43 eV (19%) in rev-vdW-DF2, 0.49 eV (21%) in RPBE. Of 8 differences over 0.3 eV between those cases, r²SCAN+rVV10 had the right sign in 8, and was off by 0.63 eV (39%) on average. Most of the references rest on desorption peaks with an assumed prefactor, and are uncertain by about 15%. The largest misses, on diamond, are each for one mechanism. RPBE has no dispersion term, so can put a state that dispersion binds, as it does a large adsorbed molecule, far too high. The methods' agreement is therefore also counted without it. A value “on a cluster” is a hybrid's on the slab, corrected to the named method on a cluster that is cut from it, and so isn't independent of that hybrid's."}, {"for": ["none"], "about": "Plane-wave PAW DFT on slabs in the DFT code, with no zero-point terms. A learned potential proposed the structures, r²SCAN+rVV10 converged them, and any other method is a single point on those. This sort of step missed our check against measurements. Against 6 measured barriers to the desorption of H₂ from Si, Ge and diamond, and of HCl and HBr from Ge, with zero-point terms added and the lowest of our mechanisms for each, r²SCAN+rVV10 was off by 0.33 eV on average (15% of their mean size), and too high in 4. On the same structures the error was 0.34 eV (15%) in HSE06-D3(BJ), 0.43 eV (19%) in rev-vdW-DF2, 0.49 eV (21%) in RPBE. Of 8 differences over 0.3 eV between those cases, r²SCAN+rVV10 had the right sign in 8, and was off by 0.63 eV (39%) on average. Most of the references rest on desorption peaks with an assumed prefactor, and are uncertain by about 15%. The largest misses, on diamond, are each for one mechanism. RPBE has no dispersion term, so can put a state that dispersion binds, as it does a large adsorbed molecule, far too high. The methods' agreement is therefore also counted without it."}], "members": [{"member": "H", "note": "Its own record lists a doubt.", "r²SCAN+rVV10": 3.03, "CCSD(T) on a cluster": 2.93, "HSE06-D3(BJ)": 2.98, "rev-vdW-DF2": 2.79, "RPBE": 2.5, "ωB97M-V on a cluster": 3.1}, {"member": "none", "note": "No saddle was found.", "r²SCAN+rVV10": 2.94, "HSE06-D3(BJ)": 2.86, "rev-vdW-DF2": 2.68, "RPBE": 2.37}], "agreement": {"margin": 0.03, "all methods but CCSD(T) on a cluster and RPBE and ωB97M-V on a cluster": {"on_each_member's_sign": {"agree": 2, "disagree": 0}, "on_each_pair's_order": {"agree": 1, "disagree": 0}}, "all methods": {"on_each_member's_sign": {"agree": 2, "disagree": 0}, "on_each_pair's_order": {"agree": 1, "disagree": 0}}, "HSE06-D3(BJ) against r²SCAN+rVV10": {"on_each_member's_sign": {"agree": 2, "disagree": 0}, "on_each_pair's_order": {"agree": 1, "disagree": 0}, "mean_difference": -0.065, "mean_absolute_difference_as_percent_of_the_mean_size": 2.2, "mean_absolute_difference_in_changes_between_members_as_percent_of_their_mean_size": 33.3}, "rev-vdW-DF2 against r²SCAN+rVV10": {"on_each_member's_sign": {"agree": 2, "disagree": 0}, "on_each_pair's_order": {"agree": 1, "disagree": 0}, "mean_difference": -0.25, "mean_absolute_difference_as_percent_of_the_mean_size": 8.4, "mean_absolute_difference_in_changes_between_members_as_percent_of_their_mean_size": 22.2}, "RPBE against r²SCAN+rVV10": {"on_each_member's_sign": {"agree": 2, "disagree": 0}, "on_each_pair's_order": {"agree": 1, "disagree": 0}, "mean_difference": -0.55, "mean_absolute_difference_as_percent_of_the_mean_size": 18.4, "mean_absolute_difference_in_changes_between_members_as_percent_of_their_mean_size": 44.4}}}, {"quantity": "the reaction energy, in eV", "methods_and_checks": [{"for": ["H"], "about": "Plane-wave PAW DFT on slabs in the DFT code, with no zero-point terms. A learned potential proposed the structures, r²SCAN+rVV10 converged them, and any other method is a single point on those. This sort of step missed our check against measurements. Against 6 measured barriers to the desorption of H₂ from Si, Ge and diamond, and of HCl and HBr from Ge, with zero-point terms added and the lowest of our mechanisms for each, r²SCAN+rVV10 was off by 0.33 eV on average (15% of their mean size), and too high in 4. On the same structures the error was 0.34 eV (15%) in HSE06-D3(BJ), 0.43 eV (19%) in rev-vdW-DF2, 0.49 eV (21%) in RPBE. Of 8 differences over 0.3 eV between those cases, r²SCAN+rVV10 had the right sign in 8, and was off by 0.63 eV (39%) on average. Most of the references rest on desorption peaks with an assumed prefactor, and are uncertain by about 15%. The largest misses, on diamond, are each for one mechanism. RPBE has no dispersion term, so can put a state that dispersion binds, as it does a large adsorbed molecule, far too high. The methods' agreement is therefore also counted without it. A value “on a cluster” is a hybrid's on the slab, corrected to the named method on a cluster that is cut from it, and so isn't independent of that hybrid's."}, {"for": ["none"], "about": "Plane-wave PAW DFT on slabs in the DFT code, with no zero-point terms. A learned potential proposed the structures, r²SCAN+rVV10 converged them, and any other method is a single point on those. This sort of step missed our check against measurements. Against 6 measured barriers to the desorption of H₂ from Si, Ge and diamond, and of HCl and HBr from Ge, with zero-point terms added and the lowest of our mechanisms for each, r²SCAN+rVV10 was off by 0.33 eV on average (15% of their mean size), and too high in 4. On the same structures the error was 0.34 eV (15%) in HSE06-D3(BJ), 0.43 eV (19%) in rev-vdW-DF2, 0.49 eV (21%) in RPBE. Of 8 differences over 0.3 eV between those cases, r²SCAN+rVV10 had the right sign in 8, and was off by 0.63 eV (39%) on average. Most of the references rest on desorption peaks with an assumed prefactor, and are uncertain by about 15%. The largest misses, on diamond, are each for one mechanism. RPBE has no dispersion term, so can put a state that dispersion binds, as it does a large adsorbed molecule, far too high. The methods' agreement is therefore also counted without it."}], "members": [{"member": "H", "note": "Its own record lists a doubt.", "r²SCAN+rVV10": 3.03, "CCSD(T) on a cluster": 2.93, "HSE06-D3(BJ)": 2.98, "rev-vdW-DF2": 2.79, "RPBE": 2.5, "ωB97M-V on a cluster": 3.1}, {"member": "none", "r²SCAN+rVV10": 2.94, "HSE06-D3(BJ)": 2.86, "rev-vdW-DF2": 2.68, "RPBE": 2.37}], "agreement": {"margin": 0.03, "all methods but CCSD(T) on a cluster and RPBE and ωB97M-V on a cluster": {"on_each_member's_sign": {"agree": 2, "disagree": 0}, "on_each_pair's_order": {"agree": 1, "disagree": 0}}, "all methods": {"on_each_member's_sign": {"agree": 2, "disagree": 0}, "on_each_pair's_order": {"agree": 1, "disagree": 0}}, "HSE06-D3(BJ) against r²SCAN+rVV10": {"on_each_member's_sign": {"agree": 2, "disagree": 0}, "on_each_pair's_order": {"agree": 1, "disagree": 0}, "mean_difference": -0.065, "mean_absolute_difference_as_percent_of_the_mean_size": 2.2, "mean_absolute_difference_in_changes_between_members_as_percent_of_their_mean_size": 33.3}, "rev-vdW-DF2 against r²SCAN+rVV10": {"on_each_member's_sign": {"agree": 2, "disagree": 0}, "on_each_pair's_order": {"agree": 1, "disagree": 0}, "mean_difference": -0.25, "mean_absolute_difference_as_percent_of_the_mean_size": 8.4, "mean_absolute_difference_in_changes_between_members_as_percent_of_their_mean_size": 22.2}, "RPBE against r²SCAN+rVV10": {"on_each_member's_sign": {"agree": 2, "disagree": 0}, "on_each_pair's_order": {"agree": 1, "disagree": 0}, "mean_difference": -0.55, "mean_absolute_difference_as_percent_of_the_mean_size": 18.4, "mean_absolute_difference_in_changes_between_members_as_percent_of_their_mean_size": 44.4}}}]}